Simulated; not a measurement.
{"formula": "Ti2Ni5Ir", "space_group": "Pbam", "property": "magnetic ground state among collinear orders", "method": {"name": "r²SCAN", "program": "dft", "known_error": "On metals of V to Ni other than oxides and halides in our tests, it told rightly whether a magnet has a net moment or is an antiferromagnet in 82 of 96, made strong magnets' net moments 14% too large on average, and gave moments to 13 of 22 that have no magnetic order. Its competing phases and elements may have used any of our builds. Put on one zero, their energies agreed within 0.13 meV per atom in nine of ten, but about one magnetic run in fifty ended in another state."}, "notes": ["The moments are spins alone, and a site's is that within a sphere whose radius is about 0.4 of its atom's shortest bond.", "A label such as Ni1 counts that element's sites, in the structure's order.", "The values with spin–orbit coupling rest on a further run, with no atom moved and the spins started along c. All the others leave it out.", "Moments that are too large can reverse the polarisation's sign, as they do in iron.", "In our tests r²SCAN made most magnetic metals' net moments too large, a few by over half. A weak moment can be several times too large, and even a large one may not be real."], "caution": "Some of these results are doubtful; see the notes after them.", "values": {"magnetic_order": "ferromagnetic", "kind_of_order_is_decided_in_this_method": false, "net_moment_μB_per_formula_unit": 0.42, "magnetisation_T": 0.051, "site_moments_μB": {"Ti": -0.05, "Ni1": 0.12, "Ni2": 0.11, "Ni3": 0.11, "Ir": 0.06}, "spin_polarisation_at_fermi_level_percent": -36, "with_spin_orbit": {"net_spin_moment_μB_per_formula_unit": 0.32}, "without_it_on_the_same_k_points": {"net_spin_moment_μB_per_formula_unit": 0.4}, "list_of_orders": [{"order": "parallel spins", "energy_meV_per_magnetic_atom": 0}, {"order": "no moments", "energy_meV_per_magnetic_atom": 0.5}]}, "structure": {"cell": {"a": 5.153, "b": 10.286, "c": 3.604}, "sites": [["Ti", "4g", 0.2499, 0.3734, 0], ["Ni", "2b", 0, 0, 0.5], ["Ni", "4g", 0.2412, 0.1286, 0], ["Ni", "4h", 0.0077, 0.752, 0.5], ["Ir", "2d", 0, 0.5, 0.5]], "relaxed_in": "r²SCAN", "starting_structure": "a calculated one from the Alexandria database"}, "ground_state": {"method": "r²SCAN", "program": "dft", "energy_above_hull_meV_per_atom": 6}, "notes_on_the_results": {"notes": ["By their coarse meshes of k-points, the list's energies can be several meV off.", "The polarisation is averaged over about 0.1 eV, and is negative since it favours the minority spin.", "The magnetic order is undecided, since no order with opposed spins was tried. The values are for parallel spins. DFT often gives a metal weak moments that the real one lacks, so this one's may not be real.", "This is the lowest state found from two collinear starts. The list's distances and energies, per Ni, are from rougher runs with fewer k-points, on the structure relaxed from parallel spins. With the full k-points, and relaxed only where that promised a gain, the best other state lies 0.4 meV per Ni higher."]}}